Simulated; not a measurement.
{"material": "ZrNi on GaN(10-10)", "family": "contacts to nitride semiconductors", "design": {"semiconductor": "GaN", "face": "(10-10)", "contact": "ZrNi"}, "name": "ZrNi on GaN(10-10)", "semiconductor": "GaN", "semiconductor_face": "(10-10)", "contact": "ZrNi", "contact_structure": "relaxed from COD 2310219", "contact_space_group": "Cmcm", "spin": "none, so any magnetic order is left out", "terminating_element": null, "segregated_element": null, "method": "Periodic cells of alternating semiconductor and contact, each with two interfaces and its own orientation of the contact, which takes the strain. The learned potential PET-MAD chose each cell's endings and arrangement. Our DFT code then relaxed all but the semiconductor's middle in r²SCAN (PAW, 480 eV). A barrier joins r²SCAN's Fermi level to the bulk's HSE06 band edges through the electrostatic potential in that middle, with spin–orbit coupling in the valence edge. It and the interface energy are means of the cell's two interfaces. The interface energy is against the bulk semiconductor and the strained contact, whose strain energy is the learned potential's, at the chemical potentials given, which are in the middle of any range that is left free, and against the pure element for any added atoms. That with no reservoir has each cell at the potentials that favour it least, of those that the two crystals allow. A relaxation has settled once its forces are under 0.12 eV/Å and the next step promises under 0.03 eV, or once they are under 0.35 eV/Å and two steps have gained under 0.03 eV.", "check_against_measurements": {"summary": "This method failed its comparison with measurements on such contacts. Against published electron barriers of 13 contacts on GaN and AlN, it was 1.16 eV off (root mean square), though studies of n-type and p-type layers differ by more than that among themselves. Within one study, the difference between two contacts was 1.00 eV off, which is worse than the 0.42 eV of predicting none. AlGaN₂, BN, most compounds and interface energies are unchecked. That comparison came before the search was made to favour stoichiometric faces, and a rerun of most of its cases was still worse than predicting none. The calculated gaps of GaN and AlN are 3.15 and 5.61 eV, against a measured 3.43 (Liu et al., MRS Proceedings) and 6.02 (Physical Review B 82, 075208, 2010). So these values are this method's, and aren't known to be a real contact's.", "properties": {}}, "notes": ["every interface is clean and at 0 K; the search lets the outer 3 to 4 Å of each crystal mix, which for a reactive metal can take up most or all of the contact, as that may be only 11 Å thick", "the search is short and can miss the lowest arrangement, and the barriers have no image lowering or band bending", "the k-mesh is shifted to leave out the zone's centre, so states at a band's very edge aren't sampled; a negative barrier means that the Fermi level lies in the band, and its size is rough", "VASP supplied the band edges' small steps from the k-mesh to the true extrema, and the spin–orbit shift", "in choosing the cells, any more or less N than a stoichiometric face has was priced at whichever end of the semiconductor's range of chemical potentials favours it least"], "caution": "Some of these results are doubtful; see the notes after them.", "electron_barrier_eV": 0.78, "hole_barrier_eV": 2.37, "hse06_band_gap_eV": 3.15, "interface_energy_J_per_m2": 0.02, "interface_energy_with_no_reservoir_J_per_m2": 0.37, "values_are": "means over the cells", "cells_without_a_result": 0, "barrier_standard_error_eV": 0.14, "barrier_standard_error_is": "from the 0.27 eV by which such a contact's cells usually scatter", "chemical_potentials_against_the_elements_eV": {"Ga": -0.65, "N": -0.65, "Zr": -0.46, "Ni": -0.46}, "cells": [{"contact_face": "(110)", "contact_strains_percent": [5.3, -1.5], "area_angstrom2": 66.2, "formula": "Ga60N64Ni24Zr29", "electron_barrier_eV": 0.64, "hole_barrier_eV": 2.51, "interface_energy_J_per_m2": -0.23, "rough_electron_barriers_at_the_semiconductors_upper_and_lower_faces_from_the_field_in_its_middle_eV": [0.81, 0.47], "k_mesh": [6, 2, 1], "largest_force_eV_per_angstrom": 0.084, "relaxation_settled": true, "thickest_mixed_layer_angstrom": 1.5, "contact_atoms": 53, "contact_atoms_over_3.6_angstrom_from_the_semiconductors": 29, "structure_from_the_learned_potential": {"lattice_angstrom": [[0.0, 5.194, 0.0], [-12.754, 0.0, 0.0], [-0.529, -0.656, 35.295]], "species": ["Zr", "Zr", "Zr", "Ni", "Ni", "Ni", "Ni", "Ni", "Ni", "Zr", "Zr", "Zr", "Zr", "Zr", "Zr", "Ga", "N", "N", "N", "N", "N", "N", "N", "N", "Ga", "Ga", "Ga", "Ga", "Ga", "Ga", "Ga", "Ga", "N", "N", "N", "N", "N", "N", "N", "N", "Ga", "Ga", "Ga", "Ga", "Ga", "N", "Ga", "N", "Ga", "N", "Ga", "N", "Ga", "N", "Ga", "N", "Ga", "N", "Ga", "N", "Ga", "N", "Ga", "N", "Ga", "N", "Ga", "N", "Ga", "N", "Ga", "N", "Ga", "N", "Ga", "N", "Ga", "N", "Ga", "N", "Ga", "N", "Ga", "N", "Ga", "N", "Ga", "N", "Ga", "N", "Ga", "N", "Ga", "N", "Ga", "N", "Ga", "N", "Ga", "N", "Ga", "N", "Ga", "N", "Ga", "N", "Ga", "N", "Ga", "Ga", "Ga", "Ga", "N", "N", "N", "N", "N", "N", "N", "N", "Ga", "Ga", "Ga", "Ga", "Ga", "Ga", "Ga", "Ga", "N", "N", "N", "N", "N", "N", "Ga", "Ga", "N", "N", "Zr", "Zr", "Zr", "Ga", "Zr", "Zr", "Ni", "Ni", "Ni", "Ni", "Ni", "Ni", "Zr", "Zr", "Zr", "Zr", "Zr", "Zr", "Ni", "Ni", "Ni", "Ni", "Ni", "Ni", "Zr", "Zr", "Zr", "Zr", "Zr", "Zr", "Ni", "Ni", "Ni", "Ni", "Ni", "Ni", "Zr", "Zr", "Zr"], "cartesian_positions_angstrom": [[-7.981, 4.344, -14.148], [-3.766, 4.363, -13.966], [-12.171, 4.347, -13.984], [-7.979, 1.654, -13.439], [-3.808, 1.679, -13.115], [-12.134, 1.665, -13.116], [-5.961, 0.159, -12.755], [-9.994, 0.155, -12.756], [-1.591, 0.165, -12.72], [-1.588, 2.758, -12.042], [-6.057, 2.775, -11.99], [-9.898, 2.77, -11.996], [-7.975, 0.077, -10.66], [-11.28, 0.083, -10.472], [-4.666, 0.085, -10.472], [-1.596, 5.218, -10.276], [-7.972, 3.143, -10.308], [-11.098, 3.159, -10.155], [-4.848, 3.161, -10.154], [-1.594, 3.213, -9.999], [-6.368, 0.632, -9.277], [-9.579, 0.631, -9.276], [-0.06, 0.652, -9.177], [-3.132, 0.654, -9.177], [-3.207, 2.602, -9.155], [-12.736, 2.601, -9.152], [-6.422, 2.589, -9.122], [-9.522, 2.588, -9.124], [-9.564, 5.191, -7.383], [-6.378, 5.192, -7.382], [-0.011, 5.189, -7.336], [-3.178, 5.189, -7.335], [-6.396, 3.235, -7.349], [-9.546, 3.235, -7.35], [-3.204, 3.235, -7.348], [-12.738, 3.235, -7.346], [-7.972, 0.633, -6.471], [-11.149, 0.635, -6.458], [-4.794, 0.635, -6.458], [-1.595, 0.635, -6.426], [-1.594, 2.59, -6.426], [-4.783, 2.589, -6.417], [-11.158, 2.588, -6.417], [-7.971, 2.584, -6.401], [-4.783, 0.002, -4.589], [-4.788, 3.24, -4.607], [-1.594, -0.002, -4.577], [-1.595, 3.238, -4.608], [-11.158, 0.002, -4.589], [-11.155, 3.24, -4.607], [-7.971, 0.003, -4.592], [-7.972, 3.241, -4.602], [-6.377, 2.599, -3.682], [-6.377, 0.642, -3.682], [-3.188, 2.599, -3.682], [-3.188, 0.642, -3.682], [0.0, 2.599, -3.682], [0.0, 0.642, -3.682], [-9.565, 2.599, -3.682], [-9.565, 0.642, -3.682], [-3.188, 0.002, -1.841], [-3.188, 3.239, -1.841], [0.0, 0.002, -1.841], [0.0, 3.239, -1.841], [-9.565, 0.002, -1.841], [-9.565, 3.239, -1.841], [-6.377, 0.002, -1.841], [-6.377, 3.239, -1.841], [-4.783, 2.599, -0.92], [-4.783, 0.642, -0.92], [-1.594, 2.599, -0.92], [-1.594, 0.642, -0.92], [-11.16, 2.599, -0.92], [-11.16, 0.642, -0.92], [-7.971, 2.599, -0.92], [-7.971, 0.642, -0.92], [-1.594, 0.002, 0.92], [-1.594, 3.239, 0.92], [-11.16, 0.002, 0.92], [-11.16, 3.239, 0.92], [-7.971, 0.002, 0.92], [-7.971, 3.239, 0.92], [-4.783, 0.002, 0.92], [-4.783, 3.239, 0.92], [-3.188, 2.599, 1.841], [-3.188, 0.642, 1.841], [0.0, 2.599, 1.841], [0.0, 0.642, 1.841], [-9.565, 2.599, 1.841], [-9.565, 0.642, 1.841], [-6.377, 2.599, 1.841], [-6.377, 0.642, 1.841], [0.0, 0.002, 3.682], [0.0, 3.239, 3.682], [-9.565, 0.002, 3.682], [-9.565, 3.239, 3.682], [-6.377, 0.002, 3.682], [-6.377, 3.239, 3.682], [-3.188, 0.002, 3.682], [-3.188, 3.239, 3.682], [-1.59, 2.602, 4.592], [-1.593, 0.646, 4.602], [-11.162, 2.602, 4.592], [-11.161, 0.646, 4.602], [-7.972, 2.598, 4.585], [-7.975, 0.642, 4.609], [-4.781, 2.598, 4.585], [-4.779, 0.642, 4.609], [-1.596, 5.192, 6.412], [-11.157, 5.192, 6.412], [-4.778, 5.194, 6.434], [-7.974, 5.194, 6.435], [-7.98, 3.238, 6.435], [-4.772, 3.239, 6.435], [-1.575, 3.24, 6.456], [-11.177, 3.24, 6.456], [-6.377, 0.639, 7.352], [0.0, 0.647, 7.338], [-3.165, 0.65, 7.363], [-9.589, 0.65, 7.364], [-6.376, 2.593, 7.322], [-3.178, 2.608, 7.341], [-9.573, 2.607, 7.34], [-12.753, 2.605, 7.408], [0.001, 5.186, 9.106], [-3.136, 5.223, 9.176], [-9.616, 5.223, 9.177], [-6.375, 5.194, 9.173], [-6.376, 3.238, 9.154], [-3.185, 3.27, 9.183], [-9.567, 3.269, 9.184], [0.0, 3.232, 9.314], [-4.75, 0.653, 10.051], [-8.002, 0.652, 10.051], [-4.771, 2.652, 10.149], [-7.979, 2.651, 10.149], [-11.239, 0.592, 10.235], [-1.514, 0.594, 10.235], [-11.051, 2.682, 10.593], [-1.7, 2.679, 10.593], [-12.746, 0.272, 11.975], [-6.376, 3.191, 12.067], [-4.455, 0.349, 12.113], [-8.291, 0.347, 12.114], [-4.16, 2.923, 12.744], [-8.588, 2.916, 12.748], [-12.751, 2.949, 12.764], [-10.606, 1.432, 13.309], [-2.145, 1.442, 13.306], [-6.376, 1.463, 13.689], [-10.62, 3.991, 14.105], [-2.125, 4.003, 14.101], [-6.374, 4.146, 14.506], [-12.755, 1.425, 15.014], [-4.152, 1.506, 15.133], [-8.589, 1.507, 15.136], [-12.757, 4.015, 15.801], [-4.191, 4.078, 16.0], [-8.545, 4.086, 16.016], [-10.661, 2.554, 16.444], [-2.095, 2.541, 16.406], [-6.358, 2.534, 16.524], [-10.696, 5.127, 17.259], [-2.078, 5.113, 17.296], [-6.347, 5.184, 17.359], [-12.797, 2.606, 18.124], [-4.17, 2.611, 18.198], [-8.532, 2.58, 18.167], [-12.78, 5.18, 19.023], [-4.204, 5.18, 19.03], [-8.522, 5.185, 18.974], [-10.668, 3.685, 19.503], [-2.113, 3.683, 19.689], [-6.348, 3.693, 19.527], [-10.706, 1.086, 20.289], [-2.104, 1.056, 20.353], [-6.311, 1.1, 20.315]]}, "structure_relaxed_in_r2scan": {"lattice_angstrom": [[0.0, 5.194, 0.0], [-12.754, 0.0, 0.0], [-0.537, -0.707, 35.185]], "species": ["Zr", "Zr", "Zr", "Ni", "Ni", "Ni", "Ni", "Ni", "Ni", "Zr", "Zr", "Zr", "Zr", "Zr", "Zr", "Ga", "N", "N", "N", "N", "N", "N", "N", "N", "Ga", "Ga", "Ga", "Ga", "Ga", "Ga", "Ga", "Ga", "N", "N", "N", "N", "N", "N", "N", "N", "Ga", "Ga", "Ga", "Ga", "Ga", "N", "Ga", "N", "Ga", "N", "Ga", "N", "Ga", "N", "Ga", "N", "Ga", "N", "Ga", "N", "Ga", "N", "Ga", "N", "Ga", "N", "Ga", "N", "Ga", "N", "Ga", "N", "Ga", "N", "Ga", "N", "Ga", "N", "Ga", "N", "Ga", "N", "Ga", "N", "Ga", "N", "Ga", "N", "Ga", "N", "Ga", "N", "Ga", "N", "Ga", "N", "Ga", "N", "Ga", "N", "Ga", "N", "Ga", "N", "Ga", "N", "Ga", "N", "Ga", "Ga", "Ga", "Ga", "N", "N", "N", "N", "N", "N", "N", "N", "Ga", "Ga", "Ga", "Ga", "Ga", "Ga", "Ga", "Ga", "N", "N", "N", "N", "N", "N", "Ga", "Ga", "N", "N", "Zr", "Zr", "Zr", "Ga", "Zr", "Zr", "Ni", "Ni", "Ni", "Ni", "Ni", "Ni", "Zr", "Zr", "Zr", "Zr", "Zr", "Zr", "Ni", "Ni", "Ni", "Ni", "Ni", "Ni", "Zr", "Zr", "Zr", "Zr", "Zr", "Zr", "Ni", "Ni", "Ni", "Ni", "Ni", "Ni", "Zr", "Zr", "Zr"], "cartesian_positions_angstrom": [[-7.979, 4.428, -14.088], [-3.739, 4.453, -13.936], [-12.18, 4.428, -13.949], [-7.97, 1.747, -13.45], [-3.796, 1.782, -13.155], [-12.134, 1.768, -13.164], [-5.948, 0.206, -12.729], [-9.992, 0.207, -12.727], [-1.582, 0.217, -12.704], [-1.587, 2.808, -12.051], [-6.003, 2.78, -12.031], [-9.933, 2.768, -12.023], [-7.973, 0.098, -10.691], [-11.259, 0.079, -10.46], [-4.687, 0.084, -10.455], [-1.595, 5.246, -10.308], [-7.974, 3.161, -10.249], [-11.086, 3.186, -10.124], [-4.86, 3.189, -10.124], [-1.595, 3.244, -10.001], [-6.367, 0.622, -9.244], [-9.578, 0.621, -9.245], [-0.062, 0.668, -9.17], [-3.127, 0.669, -9.17], [-3.205, 2.611, -9.175], [-12.738, 2.61, -9.173], [-6.437, 2.59, -9.132], [-9.509, 2.589, -9.129], [-9.564, 5.192, -7.394], [-6.379, 5.192, -7.393], [-0.012, 5.197, -7.357], [-3.177, 5.197, -7.357], [-6.393, 3.236, -7.328], [-9.551, 3.236, -7.327], [-3.202, 3.244, -7.337], [-12.741, 3.244, -7.336], [-7.972, 0.637, -6.455], [-11.153, 0.639, -6.449], [-4.79, 0.64, -6.449], [-1.595, 0.643, -6.421], [-1.595, 2.597, -6.44], [-4.783, 2.593, -6.428], [-11.16, 2.593, -6.427], [-7.972, 2.589, -6.406], [-4.784, 0.002, -4.605], [-4.786, 3.239, -4.595], [-1.594, -0.001, -4.594], [-1.594, 3.238, -4.598], [-11.159, 0.002, -4.605], [-11.157, 3.239, -4.594], [-7.971, 0.002, -4.605], [-7.971, 3.241, -4.586], [-6.377, 2.599, -3.682], [-6.377, 0.642, -3.682], [-3.188, 2.599, -3.682], [-3.188, 0.642, -3.682], [0.0, 2.599, -3.682], [0.0, 0.642, -3.682], [-9.565, 2.599, -3.682], [-9.565, 0.642, -3.682], [-3.188, 0.002, -1.841], [-3.188, 3.239, -1.841], [0.0, 0.002, -1.841], [0.0, 3.239, -1.841], [-9.565, 0.002, -1.841], [-9.565, 3.239, -1.841], [-6.377, 0.002, -1.841], [-6.377, 3.239, -1.841], [-4.783, 2.599, -0.92], [-4.783, 0.642, -0.92], [-1.594, 2.599, -0.92], [-1.594, 0.642, -0.92], [-11.16, 2.599, -0.92], [-11.16, 0.642, -0.92], [-7.971, 2.599, -0.92], [-7.971, 0.642, -0.92], [-1.594, 0.002, 0.92], [-1.594, 3.239, 0.92], [-11.16, 0.002, 0.92], [-11.16, 3.239, 0.92], [-7.971, 0.002, 0.92], [-7.971, 3.239, 0.92], [-4.783, 0.002, 0.92], [-4.783, 3.239, 0.92], [-3.188, 2.599, 1.841], [-3.188, 0.642, 1.841], [0.0, 2.599, 1.841], [0.0, 0.642, 1.841], [-9.565, 2.599, 1.841], [-9.565, 0.642, 1.841], [-6.377, 2.599, 1.841], [-6.377, 0.642, 1.841], [0.0, 0.002, 3.682], [0.0, 3.239, 3.682], [-9.565, 0.002, 3.682], [-9.565, 3.239, 3.682], [-6.377, 0.002, 3.682], [-6.377, 3.239, 3.682], [-3.188, 0.002, 3.682], [-3.188, 3.239, 3.682], [-1.591, 2.6, 4.608], [-1.594, 0.644, 4.588], [-11.163, 2.6, 4.608], [-11.16, 0.644, 4.588], [-7.972, 2.597, 4.602], [-7.974, 0.64, 4.599], [-4.781, 2.597, 4.602], [-4.78, 0.64, 4.599], [-1.599, 5.191, 6.419], [-11.154, 5.191, 6.419], [-4.778, 5.193, 6.447], [-7.976, 5.193, 6.447], [-7.982, 3.238, 6.432], [-4.772, 3.237, 6.432], [-1.578, 3.239, 6.449], [-11.175, 3.239, 6.449], [-6.376, 0.642, 7.339], [0.001, 0.644, 7.314], [-3.167, 0.646, 7.355], [-9.586, 0.647, 7.355], [-6.377, 2.595, 7.348], [-3.178, 2.601, 7.364], [-9.575, 2.601, 7.364], [-12.754, 2.598, 7.419], [0.001, 5.17, 9.1], [-3.14, 5.211, 9.198], [-9.613, 5.212, 9.199], [-6.376, 5.198, 9.187], [-6.377, 3.248, 9.158], [-3.181, 3.261, 9.181], [-9.572, 3.262, 9.181], [-0.0, 3.215, 9.284], [-4.752, 0.651, 10.048], [-8.0, 0.652, 10.047], [-4.768, 2.655, 10.178], [-7.986, 2.654, 10.178], [-11.251, 0.601, 10.196], [-1.501, 0.6, 10.192], [-11.07, 2.673, 10.602], [-1.688, 2.67, 10.606], [-12.76, 0.268, 11.973], [-6.376, 3.179, 12.069], [-4.507, 0.397, 12.139], [-8.243, 0.4, 12.14], [-4.149, 2.942, 12.695], [-8.603, 2.941, 12.695], [-12.75, 2.998, 12.756], [-10.617, 1.437, 13.249], [-2.13, 1.44, 13.266], [-6.379, 1.494, 13.725], [-10.58, 4.013, 14.068], [-2.172, 4.019, 14.063], [-6.383, 4.197, 14.5], [-12.747, 1.421, 14.952], [-4.15, 1.537, 15.126], [-8.613, 1.542, 15.124], [-12.752, 3.999, 15.719], [-4.19, 4.096, 15.983], [-8.553, 4.106, 15.996], [-10.671, 2.559, 16.43], [-2.081, 2.532, 16.363], [-6.364, 2.54, 16.508], [-10.712, 5.125, 17.204], [-2.051, 5.123, 17.218], [-6.363, 5.149, 17.306], [-12.8, 2.619, 18.075], [-4.164, 2.622, 18.149], [-8.53, 2.602, 18.133], [-12.781, 5.217, 18.954], [-4.195, 5.207, 18.919], [-8.53, 5.216, 18.912], [-10.668, 3.714, 19.446], [-2.111, 3.708, 19.592], [-6.348, 3.713, 19.49], [-10.701, 1.1, 20.183], [-2.119, 1.068, 20.246], [-6.302, 1.105, 20.202]]}}, {"contact_face": "(010)", "contact_strains_percent": [0.6, -0.3], "area_angstrom2": 66.2, "formula": "Ga71N72Ni29Zr30", "electron_barrier_eV": 0.79, "hole_barrier_eV": 2.36, "interface_energy_J_per_m2": 0.18, "rough_electron_barriers_at_the_semiconductors_upper_and_lower_faces_from_the_field_in_its_middle_eV": [0.91, 0.67], "k_mesh": [6, 2, 1], "largest_force_eV_per_angstrom": 0.055, "relaxation_settled": true, "thickest_mixed_layer_angstrom": 2.5, "contact_atoms": 59, "contact_atoms_over_3.6_angstrom_from_the_semiconductors": 32, "structure_from_the_learned_potential": {"lattice_angstrom": [[0.0, 5.194, 0.0], [-12.754, 0.0, 0.0], [1.79, 1.484, 39.735]], "species": ["Zr", "Zr", "Zr", "Zr", "Zr", "Ni", "Ni", "Ni", "Ni", "Ni", "Ga", "Ni", "Ni", "Ni", "Ni", "Zr", "Zr", "Zr", "Zr", "Ga", "N", "Ga", "Zr", "Ga", "N", "N", "N", "N", "N", "N", "Ga", "Ga", "Ga", "Ga", "N", "N", "N", "N", "N", "Ga", "Ga", "Ga", "Ga", "N", "Ga", "Ga", "Ga", "Ga", "N", "N", "N", "N", "N", "N", "N", "Ga", "Ga", "Ga", "Ga", "Ga", "N", "Ga", "N", "Ga", "N", "Ga", "N", "Ga", "N", "Ga", "N", "Ga", "N", "Ga", "N", "Ga", "N", "Ga", "N", "Ga", "N", "Ga", "N", "Ga", "N", "Ga", "N", "Ga", "N", "Ga", "N", "Ga", "N", "Ga", "N", "Ga", "N", "Ga", "N", "Ga", "N", "Ga", "N", "Ga", "N", "Ga", "N", "Ga", "N", "Ga", "N", "Ga", "N", "Ga", "N", "Ga", "N", "Ga", "N", "Ga", "N", "Ga", "N", "Ga", "Ga", "Ga", "Ga", "N", "N", "N", "N", "N", "N", "Ga", "Ga", "N", "N", "Ga", "Ga", "Ga", "Ga", "N", "N", "Ga", "Ga", "N", "N", "Ga", "N", "N", "Ga", "N", "N", "Ga", "Ga", "N", "Ga", "Ga", "N", "Ga", "N", "Zr", "Zr", "Zr", "Zr", "Zr", "Ni", "Ni", "Ni", "Ni", "Ni", "N", "Ni", "Ni", "Ni", "Ni", "Ni", "Zr", "Zr", "Zr", "Zr", "Zr", "Zr", "Zr", "Zr", "Zr", "Zr", "Ni", "Ni", "Ni", "Ni", "Ni", "Ni", "Ni", "Ni", "Ni", "Ni", "Zr", "Zr", "Zr", "Zr", "Zr"], "cartesian_positions_angstrom": [[-9.226, 5.141, -16.579], [-6.732, 2.17, -16.529], [-11.911, 3.5, -16.254], [-4.084, 4.08, -16.172], [-1.683, 1.466, -16.037], [-6.532, 4.87, -15.946], [-9.537, 2.33, -16.037], [-1.56, 4.166, -15.527], [-4.4, 1.42, -15.552], [-11.629, 0.954, -15.498], [-8.083, 3.584, -14.608], [-5.779, 3.121, -14.083], [-0.24, 2.658, -13.968], [-3.021, 2.871, -13.925], [-10.393, 3.379, -14.014], [-6.271, 0.474, -13.388], [-9.666, 0.622, -13.387], [-3.151, 0.239, -13.174], [-12.728, 5.199, -13.17], [-4.68, 2.663, -12.06], [-7.956, 0.803, -12.017], [-11.346, 2.635, -12.019], [-7.921, 2.895, -12.021], [-1.598, 2.543, -11.986], [-4.786, 0.602, -11.941], [-11.136, 0.636, -11.927], [-1.559, 0.498, -11.885], [-4.764, 3.22, -10.16], [-11.189, 3.225, -10.145], [-1.595, 3.159, -10.124], [-4.777, 5.177, -10.117], [-11.158, 5.182, -10.11], [-7.97, 0.13, -10.103], [-1.59, 5.114, -10.06], [-7.97, 3.356, -10.025], [-6.363, 0.671, -9.206], [-9.574, 0.673, -9.203], [-3.191, 0.596, -9.192], [0.006, 0.598, -9.185], [-3.187, 2.548, -9.196], [-0.009, 2.549, -9.183], [-6.329, 2.62, -9.174], [-9.61, 2.622, -9.178], [-3.189, 3.214, -7.372], [-6.375, 5.202, -7.343], [-3.191, 5.171, -7.338], [-9.565, 5.202, -7.342], [0.004, 5.172, -7.333], [-0.003, 3.216, -7.363], [-6.364, 3.245, -7.361], [-9.579, 3.245, -7.362], [-7.97, 0.648, -6.446], [-4.783, 0.636, -6.439], [-1.596, 0.624, -6.439], [-11.158, 0.637, -6.438], [-7.971, 2.606, -6.439], [-1.596, 2.58, -6.433], [-4.774, 2.591, -6.425], [-11.167, 2.592, -6.424], [-4.782, 0.001, -4.589], [-4.782, 3.238, -4.603], [-1.594, -0.004, -4.589], [-1.595, 3.234, -4.608], [-11.159, 0.0, -4.588], [-11.16, 3.239, -4.602], [-7.97, 0.005, -4.593], [-7.971, 3.242, -4.61], [-6.377, 2.599, -3.682], [-6.377, 0.642, -3.682], [-3.188, 2.599, -3.682], [-3.188, 0.642, -3.682], [0.0, 2.599, -3.682], [0.0, 0.642, -3.682], [-9.565, 2.599, -3.682], [-9.565, 0.642, -3.682], [-3.188, 0.002, -1.841], [-3.188, 3.239, -1.841], [0.0, 0.002, -1.841], [0.0, 3.239, -1.841], [-9.565, 0.002, -1.841], [-9.565, 3.239, -1.841], [-6.377, 0.002, -1.841], [-6.377, 3.239, -1.841], [-4.783, 2.599, -0.92], [-4.783, 0.642, -0.92], [-1.594, 2.599, -0.92], [-1.594, 0.642, -0.92], [-11.16, 2.599, -0.92], [-11.16, 0.642, -0.92], [-7.971, 2.599, -0.92], [-7.971, 0.642, -0.92], [-1.594, 0.002, 0.92], [-1.594, 3.239, 0.92], [-11.16, 0.002, 0.92], [-11.16, 3.239, 0.92], [-7.971, 0.002, 0.92], [-7.971, 3.239, 0.92], [-4.783, 0.002, 0.92], [-4.783, 3.239, 0.92], [-3.188, 2.599, 1.841], [-3.188, 0.642, 1.841], [0.0, 2.599, 1.841], [0.0, 0.642, 1.841], [-9.565, 2.599, 1.841], [-9.565, 0.642, 1.841], [-6.377, 2.599, 1.841], [-6.377, 0.642, 1.841], [0.0, 0.002, 3.682], [0.0, 3.239, 3.682], [-9.565, 0.002, 3.682], [-9.565, 3.239, 3.682], [-6.377, 0.002, 3.682], [-6.377, 3.239, 3.682], [-3.188, 0.002, 3.682], [-3.188, 3.239, 3.682], [-1.597, 2.601, 4.59], [-1.597, 0.644, 4.602], [-11.158, 2.594, 4.584], [-11.16, 0.64, 4.596], [-7.966, 2.6, 4.591], [-7.969, 0.643, 4.6], [-4.785, 2.607, 4.604], [-4.783, 0.646, 4.616], [-11.157, 5.18, 6.417], [-7.964, 5.194, 6.424], [-1.6, 5.198, 6.427], [-4.786, 5.213, 6.452], [-11.154, 3.226, 6.427], [-7.954, 3.24, 6.436], [-1.607, 3.242, 6.438], [-4.79, 3.254, 6.461], [-9.563, 0.626, 7.334], [0.0, 0.628, 7.341], [-0.002, 2.583, 7.313], [-9.547, 2.579, 7.321], [-6.386, 0.659, 7.381], [-3.183, 0.661, 7.378], [-3.196, 2.621, 7.364], [-6.381, 2.619, 7.386], [-9.551, 5.149, 9.145], [-12.747, 5.155, 9.154], [-9.541, 3.199, 9.155], [-12.75, 3.206, 9.158], [-6.416, 5.243, 9.206], [-3.168, 5.245, 9.208], [-3.187, 3.291, 9.226], [-6.395, 3.285, 9.256], [-11.143, 2.519, 10.002], [-4.793, 0.784, 10.092], [-11.147, 0.565, 10.066], [-1.576, 2.608, 10.095], [-1.558, 0.653, 10.126], [-8.013, 0.632, 10.158], [-4.785, 2.758, 10.164], [-7.991, 2.634, 10.253], [-11.055, 3.078, 11.821], [-11.121, 5.076, 11.889], [-8.113, 4.836, 11.915], [-1.528, 3.262, 11.903], [-1.388, 0.1, 11.993], [-4.757, 3.444, 12.077], [-4.852, 0.357, 12.134], [-9.436, 2.266, 12.978], [-12.619, 2.856, 13.141], [-3.03, 3.136, 13.317], [-6.269, 3.22, 13.749], [-7.054, 0.634, 13.74], [-9.839, 5.019, 13.864], [-12.451, 0.294, 13.874], [-2.298, 0.635, 14.057], [-4.638, 1.195, 14.479], [-7.993, 2.301, 14.488], [-11.293, 3.696, 15.444], [-0.683, 1.901, 15.604], [-8.526, 0.886, 15.684], [-3.616, 4.534, 15.659], [-5.395, 3.054, 16.159], [-11.06, 1.137, 16.066], [-8.699, 3.514, 16.087], [-1.01, 4.448, 16.097], [-6.101, 0.388, 16.364], [-3.112, 1.935, 16.373], [-6.252, 2.825, 18.493], [-3.53, 4.61, 18.407], [-11.307, 3.838, 18.382], [-8.738, 0.682, 18.415], [-0.892, 1.581, 18.508], [-8.85, 3.24, 19.0], [-6.082, 0.2, 19.005], [-1.053, 4.18, 19.007], [-11.185, 1.278, 19.04], [-3.595, 2.014, 19.002], [-7.524, 1.621, 20.57], [-4.795, 3.718, 20.571], [-12.471, 2.84, 20.733], [-10.037, 4.893, 20.676], [-2.391, 0.387, 20.702], [-10.047, 2.315, 21.325], [-7.494, 4.205, 21.114], [-2.258, 2.999, 21.268], [-12.598, 0.226, 21.293], [-4.873, 1.091, 21.123]]}, "structure_relaxed_in_r2scan": {"lattice_angstrom": [[0.0, 5.194, 0.0], [-12.754, 0.0, 0.0], [1.83, 1.515, 39.739]], "species": ["Zr", "Zr", "Zr", "Zr", "Zr", "Ni", "Ni", "Ni", "Ni", "Ni", "Ga", "Ni", "Ni", "Ni", "Ni", "Zr", "Zr", "Zr", "Zr", "Ga", "N", "Ga", "Zr", "Ga", "N", "N", "N", "N", "N", "N", "Ga", "Ga", "Ga", "Ga", "N", "N", "N", "N", "N", "Ga", "Ga", "Ga", "Ga", "N", "Ga", "Ga", "Ga", "Ga", "N", "N", "N", "N", "N", "N", "N", "Ga", "Ga", "Ga", "Ga", "Ga", "N", "Ga", "N", "Ga", "N", "Ga", "N", "Ga", "N", "Ga", "N", "Ga", "N", "Ga", "N", "Ga", "N", "Ga", "N", "Ga", "N", "Ga", "N", "Ga", "N", "Ga", "N", "Ga", "N", "Ga", "N", "Ga", "N", "Ga", "N", "Ga", "N", "Ga", "N", "Ga", "N", "Ga", "N", "Ga", "N", "Ga", "N", "Ga", "N", "Ga", "N", "Ga", "N", "Ga", "N", "Ga", "N", "Ga", "N", "Ga", "N", "Ga", "N", "Ga", "Ga", "Ga", "Ga", "N", "N", "N", "N", "N", "N", "Ga", "Ga", "N", "N", "Ga", "Ga", "Ga", "Ga", "N", "N", "Ga", "Ga", "N", "N", "Ga", "N", "N", "Ga", "N", "N", "Ga", "Ga", "N", "Ga", "Ga", "N", "Ga", "N", "Zr", "Zr", "Zr", "Zr", "Zr", "Ni", "Ni", "Ni", "Ni", "Ni", "N", "Ni", "Ni", "Ni", "Ni", "Ni", "Zr", "Zr", "Zr", "Zr", "Zr", "Zr", "Zr", "Zr", "Zr", "Zr", "Ni", "Ni", "Ni", "Ni", "Ni", "Ni", "Ni", "Ni", "Ni", "Ni", "Zr", "Zr", "Zr", "Zr", "Zr"], "cartesian_positions_angstrom": [[-9.262, 5.158, -16.552], [-6.715, 2.164, -16.468], [-11.88, 3.441, -16.211], [-4.064, 4.062, -16.162], [-1.683, 1.517, -16.019], [-6.502, 4.884, -15.957], [-9.492, 2.34, -15.989], [-1.516, 4.186, -15.573], [-4.39, 1.421, -15.538], [-11.641, 0.926, -15.527], [-8.048, 3.653, -14.587], [-5.708, 3.165, -14.082], [-0.237, 2.698, -13.951], [-2.993, 2.911, -13.925], [-10.39, 3.39, -14.013], [-6.31, 0.436, -13.368], [-9.65, 0.582, -13.372], [-3.165, 0.283, -13.184], [-12.743, 5.268, -13.193], [-4.671, 2.684, -12.066], [-7.955, 0.813, -11.972], [-11.331, 2.656, -12.032], [-7.95, 2.889, -12.055], [-1.583, 2.572, -12.002], [-4.778, 0.623, -11.932], [-11.154, 0.638, -11.924], [-1.58, 0.493, -11.877], [-4.759, 3.231, -10.14], [-11.193, 3.234, -10.124], [-1.598, 3.168, -10.112], [-4.774, 5.183, -10.122], [-11.169, 5.186, -10.117], [-7.968, 0.122, -10.1], [-1.596, 5.117, -10.066], [-7.971, 3.35, -10.035], [-6.361, 0.678, -9.193], [-9.578, 0.677, -9.194], [-3.191, 0.608, -9.178], [-0.0, 0.61, -9.175], [-3.187, 2.559, -9.201], [-0.011, 2.561, -9.191], [-6.336, 2.628, -9.191], [-9.607, 2.628, -9.194], [-3.189, 3.222, -7.356], [-6.375, 5.207, -7.354], [-3.192, 5.177, -7.346], [-9.567, 5.206, -7.355], [0.002, 5.178, -7.344], [-0.004, 3.223, -7.35], [-6.367, 3.251, -7.352], [-9.576, 3.251, -7.353], [-7.971, 0.651, -6.441], [-4.784, 0.64, -6.432], [-1.596, 0.629, -6.432], [-11.158, 0.64, -6.432], [-7.972, 2.608, -6.447], [-1.597, 2.584, -6.435], [-4.777, 2.595, -6.432], [-11.166, 2.596, -6.432], [-4.783, 0.0, -4.595], [-4.783, 3.239, -4.596], [-1.594, -0.003, -4.595], [-1.595, 3.235, -4.597], [-11.159, 0.0, -4.595], [-11.16, 3.239, -4.596], [-7.971, 0.004, -4.6], [-7.971, 3.242, -4.604], [-6.377, 2.599, -3.682], [-6.377, 0.642, -3.682], [-3.188, 2.599, -3.682], [-3.188, 0.642, -3.682], [0.0, 2.599, -3.682], [0.0, 0.642, -3.682], [-9.565, 2.599, -3.682], [-9.565, 0.642, -3.682], [-3.188, 0.002, -1.841], [-3.188, 3.239, -1.841], [0.0, 0.002, -1.841], [0.0, 3.239, -1.841], [-9.565, 0.002, -1.841], [-9.565, 3.239, -1.841], [-6.377, 0.002, -1.841], [-6.377, 3.239, -1.841], [-4.783, 2.599, -0.92], [-4.783, 0.642, -0.92], [-1.594, 2.599, -0.92], [-1.594, 0.642, -0.92], [-11.16, 2.599, -0.92], [-11.16, 0.642, -0.92], [-7.971, 2.599, -0.92], [-7.971, 0.642, -0.92], [-1.594, 0.002, 0.92], [-1.594, 3.239, 0.92], [-11.16, 0.002, 0.92], [-11.16, 3.239, 0.92], [-7.971, 0.002, 0.92], [-7.971, 3.239, 0.92], [-4.783, 0.002, 0.92], [-4.783, 3.239, 0.92], [-3.188, 2.599, 1.841], [-3.188, 0.642, 1.841], [0.0, 2.599, 1.841], [0.0, 0.642, 1.841], [-9.565, 2.599, 1.841], [-9.565, 0.642, 1.841], [-6.377, 2.599, 1.841], [-6.377, 0.642, 1.841], [0.0, 0.002, 3.682], [0.0, 3.239, 3.682], [-9.565, 0.002, 3.682], [-9.565, 3.239, 3.682], [-6.377, 0.002, 3.682], [-6.377, 3.239, 3.682], [-3.188, 0.002, 3.682], [-3.188, 3.239, 3.682], [-1.597, 2.599, 4.598], [-1.597, 0.644, 4.593], [-11.158, 2.594, 4.592], [-11.16, 0.641, 4.584], [-7.966, 2.599, 4.599], [-7.968, 0.645, 4.591], [-4.785, 2.605, 4.613], [-4.783, 0.646, 4.607], [-11.157, 5.183, 6.418], [-7.962, 5.198, 6.43], [-1.602, 5.198, 6.432], [-4.783, 5.214, 6.457], [-11.153, 3.229, 6.422], [-7.953, 3.245, 6.43], [-1.604, 3.243, 6.433], [-4.788, 3.256, 6.456], [-9.564, 0.633, 7.317], [0.001, 0.632, 7.324], [0.0, 2.585, 7.325], [-9.545, 2.585, 7.334], [-6.382, 0.665, 7.368], [-3.182, 0.663, 7.369], [-3.193, 2.62, 7.373], [-6.382, 2.623, 7.396], [-9.558, 5.161, 9.146], [-12.751, 5.161, 9.156], [-9.541, 3.21, 9.153], [-12.746, 3.213, 9.153], [-6.406, 5.251, 9.216], [-3.167, 5.242, 9.221], [-3.176, 3.288, 9.213], [-6.395, 3.29, 9.243], [-11.14, 2.526, 10.019], [-4.783, 0.774, 10.094], [-11.154, 0.574, 10.049], [-1.568, 2.595, 10.103], [-1.552, 0.646, 10.11], [-8.02, 0.641, 10.122], [-4.78, 2.75, 10.157], [-7.99, 2.636, 10.264], [-11.043, 3.075, 11.84], [-11.151, 5.111, 11.896], [-8.117, 4.865, 11.898], [-1.504, 3.226, 11.907], [-1.404, 0.084, 12.002], [-4.754, 3.45, 12.035], [-4.83, 0.359, 12.158], [-9.445, 2.169, 13.037], [-12.599, 2.892, 13.164], [-3.036, 3.168, 13.325], [-6.261, 3.22, 13.76], [-7.038, 0.591, 13.726], [-9.876, 4.984, 13.86], [-12.488, 0.314, 13.863], [-2.265, 0.652, 14.073], [-4.624, 1.145, 14.46], [-7.969, 2.275, 14.459], [-11.249, 3.718, 15.442], [-0.669, 1.902, 15.648], [-8.521, 0.84, 15.666], [-3.612, 4.539, 15.681], [-5.4, 3.035, 16.173], [-11.045, 1.144, 16.049], [-8.686, 3.483, 16.053], [-1.0, 4.472, 16.082], [-6.088, 0.362, 16.364], [-3.115, 1.938, 16.345], [-6.286, 2.819, 18.498], [-3.553, 4.598, 18.427], [-11.331, 3.807, 18.383], [-8.753, 0.627, 18.416], [-0.938, 1.59, 18.513], [-8.884, 3.194, 19.016], [-6.103, 0.199, 19.044], [-1.071, 4.196, 19.009], [-11.209, 1.248, 19.043], [-3.635, 1.998, 19.016], [-7.56, 1.597, 20.604], [-4.816, 3.723, 20.597], [-12.505, 2.812, 20.704], [-10.044, 4.851, 20.673], [-2.395, 0.404, 20.699], [-10.087, 2.287, 21.323], [-7.497, 4.186, 21.145], [-2.27, 3.011, 21.281], [-12.59, 0.199, 21.28], [-4.876, 1.11, 21.156]]}}, {"contact_face": "(021)", "contact_strains_percent": [5.9, -0.9], "area_angstrom2": 66.2, "formula": "Ga56N57Ni24Zr30", "electron_barrier_eV": 0.72, "hole_barrier_eV": 2.44, "interface_energy_J_per_m2": 0.04, "rough_electron_barriers_at_the_semiconductors_upper_and_lower_faces_from_the_field_in_its_middle_eV": [0.81, 0.63], "k_mesh": [4, 4, 1], "largest_force_eV_per_angstrom": 0.096, "relaxation_settled": true, "thickest_mixed_layer_angstrom": 2.1, "contact_atoms": 54, "contact_atoms_over_3.6_angstrom_from_the_semiconductors": 27, "structure_from_the_learned_potential": {"lattice_angstrom": [[6.377, 5.194, 0.0], [-6.377, 5.194, 0.0], [0.681, 0.753, 34.015]], "species": ["Zr", "Zr", "Zr", "Zr", "Zr", "Zr", "Ni", "Ni", "Ni", "Ni", "Ni", "Ni", "Zr", "Ga", "Zr", "Zr", "Zr", "Zr", "Zr", "N", "N", "N", "N", "Ga", "Ga", "Ga", "Ga", "Ga", "Ga", "Ga", "N", "N", "N", "N", "N", "N", "N", "N", "Ga", "Ga", "Ga", "Ga", "Ga", "N", "Ga", "N", "Ga", "N", "Ga", "N", "Ga", "N", "Ga", "N", "Ga", "N", "Ga", "N", "Ga", "N", "Ga", "N", "Ga", "N", "Ga", "N", "Ga", "N", "Ga", "N", "Ga", "N", "Ga", "N", "Ga", "N", "Ga", "N", "Ga", "N", "Ga", "N", "Ga", "N", "Ga", "N", "Ga", "N", "Ga", "N", "Ga", "N", "Ga", "N", "Ga", "N", "Ga", "N", "Ga", "N", "Ga", "N", "Ga", "N", "Ga", "N", "Ga", "Ga", "Ga", "Ga", "N", "N", "N", "N", "N", "N", "N", "Ga", "N", "Ga", "Ga", "Ga", "Ga", "Ga", "Ga", "N", "N", "Zr", "N", "N", "Zr", "Zr", "Zr", "N", "Zr", "Zr", "Ga", "Ni", "Ni", "Ni", "Ni", "Ni", "Ni", "Zr", "Zr", "Zr", "Zr", "Zr", "Zr", "Ni", "Ni", "Ni", "Ni", "Ni", "Ni", "Zr", "Zr", "Zr", "Zr", "Zr", "Zr", "Ni", "Ni", "Ni", "Ni", "Ni", "Ni"], "cartesian_positions_angstrom": [[-0.818, 8.025, -14.228], [-0.598, 4.5, -13.794], [-0.621, 1.105, -13.832], [-4.144, 4.48, -13.813], [2.183, 2.774, -13.855], [2.208, 6.372, -13.758], [3.948, 4.827, -12.751], [-2.385, 5.925, -12.699], [-2.227, 2.829, -12.54], [0.022, 6.652, -12.134], [-0.033, 9.306, -12.078], [0.275, 2.887, -11.771], [-2.313, 8.006, -11.514], [1.971, 8.091, -11.411], [-4.76, 5.762, -10.637], [4.789, 6.03, -10.563], [1.653, 5.025, -10.546], [-1.601, 4.804, -10.447], [-0.031, 7.835, -9.408], [0.029, 5.747, -9.3], [-3.134, 5.759, -9.279], [0.07, 0.628, -9.225], [3.162, 5.823, -9.232], [0.114, 2.697, -9.246], [3.161, 7.851, -9.179], [3.26, 2.678, -9.044], [-3.188, 5.203, -7.38], [0.006, 10.415, -7.373], [0.012, 5.196, -7.381], [3.189, 5.214, -7.366], [-0.008, 8.442, -7.379], [0.014, 3.243, -7.364], [-3.214, 3.248, -7.331], [3.179, 3.254, -7.239], [-1.585, 5.832, -6.463], [-4.777, 5.833, -6.454], [4.788, 5.839, -6.46], [1.589, 5.84, -6.453], [-1.593, 2.6, -6.449], [1.582, 7.791, -6.418], [-1.582, 7.784, -6.397], [1.574, 2.588, -6.397], [1.593, 5.198, -4.591], [1.588, 3.243, -4.589], [-1.592, 5.191, -4.595], [-1.594, 3.235, -4.617], [4.784, 5.202, -4.595], [-1.589, 8.438, -4.593], [-4.781, 5.194, -4.592], [1.591, 8.433, -4.603], [0.0, 2.599, -3.682], [0.0, 0.642, -3.682], [-3.188, 2.599, -3.682], [3.188, 5.836, -3.682], [3.188, 2.599, -3.682], [-3.188, 5.836, -3.682], [0.0, 7.792, -3.682], [0.0, 5.836, -3.682], [3.188, 5.196, -1.841], [3.188, 3.239, -1.841], [0.0, 5.196, -1.841], [0.0, 3.239, -1.841], [0.0, 0.002, -1.841], [0.0, 8.433, -1.841], [-3.188, 5.196, -1.841], [-3.188, 3.239, -1.841], [1.594, 2.599, -0.92], [-4.783, 5.836, -0.92], [-1.594, 2.599, -0.92], [4.783, 5.836, -0.92], [-1.594, 7.792, -0.92], [-1.594, 5.836, -0.92], [1.594, 7.792, -0.92], [1.594, 5.836, -0.92], [4.783, 5.196, 0.92], [-1.594, 8.433, 0.92], [1.594, 5.196, 0.92], [1.594, 3.239, 0.92], [-4.783, 5.196, 0.92], [1.594, 8.433, 0.92], [-1.594, 5.196, 0.92], [-1.594, 3.239, 0.92], [3.188, 2.599, 1.841], [-3.188, 5.836, 1.841], [0.0, 2.599, 1.841], [0.0, 0.642, 1.841], [0.0, 7.792, 1.841], [0.0, 5.836, 1.841], [-3.188, 2.599, 1.841], [3.188, 5.836, 1.841], [0.0, 0.002, 3.682], [0.0, 8.433, 3.682], [3.188, 5.196, 3.682], [3.188, 3.239, 3.682], [-3.188, 5.196, 3.682], [-3.188, 3.239, 3.682], [0.0, 5.196, 3.682], [0.0, 3.239, 3.682], [-1.59, 7.807, 4.603], [-1.601, 5.855, 4.56], [1.599, 2.602, 4.596], [-4.782, 5.837, 4.596], [1.598, 7.79, 4.606], [1.602, 5.834, 4.608], [-1.602, 2.589, 4.584], [4.776, 5.828, 4.606], [-1.619, 5.196, 6.351], [-4.785, 5.189, 6.414], [4.772, 5.202, 6.43], [1.618, 5.205, 6.436], [-1.611, 3.253, 6.429], [1.615, 3.253, 6.473], [1.599, 8.432, 6.486], [-1.572, 8.442, 6.496], [-0.024, 5.814, 7.214], [-0.009, 0.65, 7.262], [-3.186, 5.857, 7.297], [-0.015, 2.614, 7.302], [3.196, 5.909, 7.404], [-3.172, 7.781, 7.383], [0.028, 7.756, 7.39], [-3.174, 2.737, 7.482], [-0.342, 5.462, 9.064], [-3.096, 5.135, 9.129], [0.156, 0.537, 9.189], [-0.138, 2.546, 9.264], [3.286, 3.101, 9.272], [3.237, 5.297, 9.418], [0.102, 7.588, 9.431], [1.302, 4.802, 9.861], [1.534, 2.767, 10.538], [-1.752, 3.071, 10.561], [1.453, 8.788, 10.565], [2.782, 7.087, 10.66], [-1.636, 7.619, 10.601], [1.09, 5.928, 11.537], [5.484, 5.284, 11.48], [-2.956, 5.45, 11.764], [3.473, 3.995, 12.35], [3.488, 6.591, 12.402], [-0.714, 4.721, 12.588], [-0.386, 2.123, 12.698], [-0.21, 8.535, 12.735], [-4.988, 5.397, 13.557], [1.462, 3.564, 13.923], [-1.942, 6.929, 13.883], [1.525, 7.051, 14.238], [-2.118, 3.483, 14.063], [4.563, 5.262, 14.296], [-0.311, 1.992, 15.27], [-0.341, 8.607, 15.291], [-0.267, 5.211, 15.186], [-4.131, 6.914, 15.69], [-4.202, 3.781, 15.708], [2.245, 5.169, 15.918], [3.844, 7.08, 17.01], [3.919, 3.46, 17.034], [-2.435, 5.274, 16.91], [0.502, 6.963, 17.205], [0.515, 3.532, 17.236], [-5.94, 5.35, 17.007], [-4.212, 6.901, 18.316], [-4.237, 3.654, 18.263], [2.171, 5.303, 18.421], [-1.665, 6.825, 18.823], [-1.681, 3.594, 18.897], [4.673, 5.442, 18.798]]}, "structure_relaxed_in_r2scan": {"lattice_angstrom": [[6.377, 5.194, 0.0], [-6.377, 5.194, 0.0], [0.671, 0.756, 33.974]], "species": ["Zr", "Zr", "Zr", "Zr", "Zr", "Zr", "Ni", "Ni", "Ni", "Ni", "Ni", "Ni", "Zr", "Ga", "Zr", "Zr", "Zr", "Zr", "Zr", "N", "N", "N", "N", "Ga", "Ga", "Ga", "Ga", "Ga", "Ga", "Ga", "N", "N", "N", "N", "N", "N", "N", "N", "Ga", "Ga", "Ga", "Ga", "Ga", "N", "Ga", "N", "Ga", "N", "Ga", "N", "Ga", "N", "Ga", "N", "Ga", "N", "Ga", "N", "Ga", "N", "Ga", "N", "Ga", "N", "Ga", "N", "Ga", "N", "Ga", "N", "Ga", "N", "Ga", "N", "Ga", "N", "Ga", "N", "Ga", "N", "Ga", "N", "Ga", "N", "Ga", "N", "Ga", "N", "Ga", "N", "Ga", "N", "Ga", "N", "Ga", "N", "Ga", "N", "Ga", "N", "Ga", "N", "Ga", "N", "Ga", "N", "Ga", "Ga", "Ga", "Ga", "N", "N", "N", "N", "N", "N", "N", "Ga", "N", "Ga", "Ga", "Ga", "Ga", "Ga", "Ga", "N", "N", "Zr", "N", "N", "Zr", "Zr", "Zr", "N", "Zr", "Zr", "Ga", "Ni", "Ni", "Ni", "Ni", "Ni", "Ni", "Zr", "Zr", "Zr", "Zr", "Zr", "Zr", "Ni", "Ni", "Ni", "Ni", "Ni", "Ni", "Zr", "Zr", "Zr", "Zr", "Zr", "Zr", "Ni", "Ni", "Ni", "Ni", "Ni", "Ni"], "cartesian_positions_angstrom": [[-0.784, 8.028, -14.167], [-0.612, 4.512, -13.814], [-0.616, 1.08, -13.8], [-4.144, 4.508, -13.79], [2.199, 2.792, -13.814], [2.211, 6.35, -13.705], [3.91, 4.818, -12.713], [-2.376, 5.928, -12.691], [-2.206, 2.815, -12.564], [0.076, 6.624, -12.077], [0.0, 9.318, -12.07], [0.311, 2.851, -11.812], [-2.291, 8.008, -11.478], [2.024, 8.137, -11.387], [-4.757, 5.839, -10.632], [4.774, 5.99, -10.558], [1.678, 4.894, -10.515], [-1.611, 4.774, -10.461], [0.022, 7.765, -9.452], [0.027, 5.708, -9.3], [-3.128, 5.78, -9.258], [0.066, 0.676, -9.215], [3.146, 5.818, -9.209], [0.014, 2.715, -9.239], [3.19, 7.845, -9.16], [3.287, 2.683, -9.039], [-3.189, 5.204, -7.387], [0.004, 10.406, -7.39], [0.007, 5.193, -7.377], [3.187, 5.213, -7.362], [-0.006, 8.439, -7.401], [0.01, 3.244, -7.345], [-3.209, 3.252, -7.307], [3.176, 3.258, -7.228], [-1.586, 5.842, -6.457], [-4.782, 5.834, -6.451], [4.79, 5.842, -6.454], [1.585, 5.847, -6.445], [-1.594, 2.601, -6.442], [1.577, 7.798, -6.428], [-1.576, 7.794, -6.413], [1.574, 2.589, -6.402], [1.592, 5.198, -4.599], [1.588, 3.244, -4.579], [-1.593, 5.195, -4.605], [-1.593, 3.24, -4.602], [4.785, 5.201, -4.604], [-1.586, 8.439, -4.588], [-4.783, 5.194, -4.602], [1.588, 8.435, -4.595], [0.0, 2.599, -3.682], [0.0, 0.642, -3.682], [-3.188, 2.599, -3.682], [3.188, 5.836, -3.682], [3.188, 2.599, -3.682], [-3.188, 5.836, -3.682], [0.0, 7.792, -3.682], [0.0, 5.836, -3.682], [3.188, 5.196, -1.841], [3.188, 3.239, -1.841], [0.0, 5.196, -1.841], [0.0, 3.239, -1.841], [0.0, 0.002, -1.841], [0.0, 8.433, -1.841], [-3.188, 5.196, -1.841], [-3.188, 3.239, -1.841], [1.594, 2.599, -0.92], [-4.783, 5.836, -0.92], [-1.594, 2.599, -0.92], [4.783, 5.836, -0.92], [-1.594, 7.792, -0.92], [-1.594, 5.836, -0.92], [1.594, 7.792, -0.92], [1.594, 5.836, -0.92], [4.783, 5.196, 0.92], [-1.594, 8.433, 0.92], [1.594, 5.196, 0.92], [1.594, 3.239, 0.92], [-4.783, 5.196, 0.92], [1.594, 8.433, 0.92], [-1.594, 5.196, 0.92], [-1.594, 3.239, 0.92], [3.188, 2.599, 1.841], [-3.188, 5.836, 1.841], [0.0, 2.599, 1.841], [0.0, 0.642, 1.841], [0.0, 7.792, 1.841], [0.0, 5.836, 1.841], [-3.188, 2.599, 1.841], [3.188, 5.836, 1.841], [0.0, 0.002, 3.682], [0.0, 8.433, 3.682], [3.188, 5.196, 3.682], [3.188, 3.239, 3.682], [-3.188, 5.196, 3.682], [-3.188, 3.239, 3.682], [0.0, 5.196, 3.682], [0.0, 3.239, 3.682], [-1.589, 7.803, 4.612], [-1.602, 5.853, 4.557], [1.6, 2.598, 4.604], [-4.78, 5.835, 4.59], [1.599, 7.79, 4.62], [1.601, 5.836, 4.596], [-1.602, 2.586, 4.591], [4.776, 5.829, 4.587], [-1.623, 5.192, 6.362], [-4.785, 5.182, 6.426], [4.776, 5.198, 6.423], [1.614, 5.204, 6.436], [-1.599, 3.251, 6.416], [1.621, 3.254, 6.461], [1.6, 8.427, 6.485], [-1.572, 8.439, 6.486], [-0.026, 5.813, 7.21], [-0.008, 0.649, 7.241], [-3.19, 5.852, 7.313], [-0.008, 2.604, 7.296], [3.201, 5.882, 7.384], [-3.17, 7.781, 7.384], [0.026, 7.756, 7.406], [-3.158, 2.719, 7.494], [-0.34, 5.466, 9.066], [-3.134, 5.135, 9.147], [0.104, 0.527, 9.192], [-0.097, 2.561, 9.246], [3.317, 3.091, 9.272], [3.249, 5.287, 9.414], [0.082, 7.612, 9.418], [1.308, 4.805, 9.844], [1.535, 2.766, 10.515], [-1.752, 3.072, 10.537], [1.444, 8.786, 10.61], [2.809, 7.09, 10.644], [-1.638, 7.564, 10.622], [1.119, 5.903, 11.547], [5.496, 5.323, 11.493], [-2.982, 5.436, 11.805], [3.52, 3.972, 12.341], [3.471, 6.644, 12.433], [-0.705, 4.796, 12.608], [-0.356, 2.171, 12.679], [-0.232, 8.568, 12.755], [-5.026, 5.42, 13.606], [1.5, 3.573, 13.913], [-1.974, 6.948, 13.89], [1.489, 7.085, 14.198], [-2.111, 3.501, 14.047], [4.513, 5.289, 14.276], [-0.322, 1.992, 15.262], [-0.323, 8.663, 15.296], [-0.281, 5.217, 15.205], [-4.144, 6.95, 15.69], [-4.194, 3.765, 15.733], [2.228, 5.208, 15.892], [3.839, 7.086, 17.005], [3.908, 3.507, 17.001], [-2.458, 5.299, 16.924], [0.474, 6.98, 17.177], [0.5, 3.555, 17.209], [-5.956, 5.366, 17.026], [-4.218, 6.948, 18.292], [-4.246, 3.635, 18.265], [2.152, 5.33, 18.4], [-1.684, 6.895, 18.805], [-1.693, 3.572, 18.873], [4.658, 5.428, 18.803]]}}, {"contact_face": "(001)", "contact_strains_percent": [5.9, -4.6], "area_angstrom2": 66.2, "formula": "Ga64N65Ni30Zr33", "electron_barrier_eV": 0.97, "hole_barrier_eV": 2.18, "interface_energy_J_per_m2": 0.1, "rough_electron_barriers_at_the_semiconductors_upper_and_lower_faces_from_the_field_in_its_middle_eV": [1.16, 0.78], "k_mesh": [6, 2, 1], "largest_force_eV_per_angstrom": 0.06, "relaxation_settled": true, "thickest_mixed_layer_angstrom": 3.1, "contact_atoms": 63, "contact_atoms_over_3.6_angstrom_from_the_semiconductors": 35, "structure_from_the_learned_potential": {"lattice_angstrom": [[0.0, 5.194, 0.0], [-12.754, 0.0, 0.0], [3.638, 0.003, 38.786]], "species": ["Ni", "Zr", "Zr", "Zr", "Ni", "Zr", "Ni", "Ni", "Ni", "Ga", "Ni", "Ni", "Ga", "Zr", "Zr", "Zr", "Zr", "Ga", "Ga", "N", "N", "N", "N", "Zr", "Ga", "N", "Ga", "N", "N", "Ga", "Ga", "N", "Ga", "N", "N", "N", "N", "Ga", "Ga", "Ga", "Ga", "N", "Ga", "N", "Ga", "N", "Ga", "N", "Ga", "N", "Ga", "N", "Ga", "N", "Ga", "N", "Ga", "N", "Ga", "N", "Ga", "N", "Ga", "N", "Ga", "N", "Ga", "N", "Ga", "N", "Ga", "N", "Ga", "N", "Ga", "N", "Ga", "N", "Ga", "N", "Ga", "N", "Ga", "N", "Ga", "N", "Ga", "N", "Ga", "N", "Ga", "N", "Ga", "N", "Ga", "N", "Ga", "N", "Ga", "N", "Ga", "N", "Ga", "N", "Ga", "Ga", "Ga", "Ga", "N", "N", "N", "N", "N", "Ga", "Ga", "N", "Ga", "Ga", "N", "N", "Ga", "N", "N", "Ga", "N", "N", "Ga", "Ga", "Ga", "Ga", "N", "Ga", "N", "Ga", "N", "N", "N", "N", "N", "N", "Ga", "Ga", "Ga", "Ga", "Zr", "Zr", "Zr", "Zr", "Ni", "Ni", "Ni", "N", "Ni", "Zr", "Zr", "Ni", "Ni", "Ni", "Zr", "Zr", "Zr", "Zr", "Zr", "Zr", "Ni", "Ni", "Ni", "Ni", "Ni", "Ni", "Ni", "Ni", "Zr", "Zr", "Zr", "Zr", "Zr", "Zr", "Zr", "Zr", "Ni", "Ni", "Ni", "Ni", "Ni", "Ni", "Ni", "Ni", "Zr", "Zr", "Zr", "Zr"], "cartesian_positions_angstrom": [[-1.242, 4.192, -13.302], [-0.003, 1.5, -13.321], [-3.299, 0.821, -13.23], [-6.36, 4.344, -13.13], [-7.58, 1.569, -13.055], [-9.564, 3.089, -12.821], [-10.293, 0.493, -12.893], [-3.745, 3.495, -12.966], [-5.539, 1.804, -12.017], [-12.019, 3.944, -11.858], [-1.411, 2.574, -11.496], [-7.616, 3.183, -11.073], [-3.658, 2.495, -10.786], [-1.667, 5.05, -10.67], [-8.065, 0.463, -10.546], [-11.434, 1.153, -10.382], [-4.835, 5.049, -10.225], [-6.234, 2.561, -9.276], [-9.221, 2.868, -9.346], [-9.71, 0.84, -9.249], [-3.123, 0.582, -9.209], [-0.288, 0.636, -9.19], [-6.44, 0.602, -9.146], [-1.656, 2.27, -8.812], [-9.596, 5.259, -7.424], [-9.556, 3.297, -7.469], [-0.025, 5.119, -7.38], [-0.118, 3.185, -7.389], [-6.32, 3.194, -7.393], [-3.194, 5.106, -7.332], [-6.4, 5.152, -7.325], [-3.075, 3.17, -7.312], [-11.199, 2.599, -6.553], [-1.601, 0.654, -6.449], [-11.195, 0.631, -6.494], [-8.0, 0.641, -6.464], [-4.779, 0.59, -6.449], [-4.722, 2.549, -6.468], [-7.962, 2.6, -6.475], [-1.574, 2.61, -6.198], [-4.785, -0.017, -4.59], [-4.775, 3.218, -4.624], [-1.594, 0.029, -4.566], [-1.59, 3.286, -4.484], [-11.157, -0.001, -4.622], [-11.163, 3.225, -4.669], [-7.979, 0.004, -4.6], [-7.971, 3.237, -4.637], [-6.377, 2.599, -3.682], [-6.377, 0.642, -3.682], [-3.188, 2.599, -3.682], [-3.188, 0.642, -3.682], [0.0, 2.599, -3.682], [0.0, 0.642, -3.682], [-9.565, 2.599, -3.682], [-9.565, 0.642, -3.682], [-3.188, 0.002, -1.841], [-3.188, 3.239, -1.841], [0.0, 0.002, -1.841], [0.0, 3.239, -1.841], [-9.565, 0.002, -1.841], [-9.565, 3.239, -1.841], [-6.377, 0.002, -1.841], [-6.377, 3.239, -1.841], [-4.783, 2.599, -0.92], [-4.783, 0.642, -0.92], [-1.594, 2.599, -0.92], [-1.594, 0.642, -0.92], [-11.16, 2.599, -0.92], [-11.16, 0.642, -0.92], [-7.971, 2.599, -0.92], [-7.971, 0.642, -0.92], [-1.594, 0.002, 0.92], [-1.594, 3.239, 0.92], [-11.16, 0.002, 0.92], [-11.16, 3.239, 0.92], [-7.971, 0.002, 0.92], [-7.971, 3.239, 0.92], [-4.783, 0.002, 0.92], [-4.783, 3.239, 0.92], [-3.188, 2.599, 1.841], [-3.188, 0.642, 1.841], [0.0, 2.599, 1.841], [0.0, 0.642, 1.841], [-9.565, 2.599, 1.841], [-9.565, 0.642, 1.841], [-6.377, 2.599, 1.841], [-6.377, 0.642, 1.841], [0.0, 0.002, 3.682], [0.0, 3.239, 3.682], [-9.565, 0.002, 3.682], [-9.565, 3.239, 3.682], [-6.377, 0.002, 3.682], [-6.377, 3.239, 3.682], [-3.188, 0.002, 3.682], [-3.188, 3.239, 3.682], [-1.596, 2.6, 4.591], [-1.599, 0.644, 4.606], [-11.158, 2.599, 4.583], [-11.161, 0.645, 4.591], [-7.967, 2.598, 4.59], [-7.967, 0.641, 4.605], [-4.783, 2.6, 4.597], [-4.783, 0.641, 4.614], [-11.163, 5.198, 6.418], [-7.954, 5.193, 6.44], [-1.609, 5.202, 6.442], [-4.783, 5.197, 6.453], [-11.155, 3.244, 6.419], [-7.956, 3.237, 6.432], [-1.605, 3.245, 6.434], [-4.788, 3.24, 6.443], [-9.564, 0.641, 7.327], [-9.558, 2.594, 7.316], [0.004, 2.607, 7.313], [-0.006, 0.653, 7.341], [-3.195, 2.605, 7.348], [-6.376, 2.593, 7.357], [-3.197, 0.646, 7.401], [-6.368, 0.633, 7.405], [-9.574, 5.186, 9.147], [-9.547, 3.235, 9.153], [-12.739, 3.266, 9.148], [-12.747, 5.216, 9.172], [-3.202, 3.255, 9.197], [-6.383, 3.226, 9.214], [-3.208, 5.211, 9.252], [-6.365, 5.184, 9.257], [-1.569, 2.645, 10.035], [-11.145, 2.612, 10.045], [-11.162, 0.662, 10.064], [-7.986, 2.564, 10.09], [-7.993, 0.611, 10.107], [-4.794, 2.602, 10.106], [-1.585, 0.696, 10.119], [-4.779, 0.651, 10.25], [-1.51, 3.37, 11.835], [-11.035, 3.283, 11.85], [-4.794, 3.3, 11.922], [-8.059, 3.185, 11.943], [-8.284, 5.18, 11.949], [-11.0, 0.138, 11.971], [-1.465, 0.212, 11.983], [-4.799, 0.161, 12.213], [-3.128, 2.76, 12.988], [-12.652, 3.284, 13.116], [-9.58, 2.354, 13.153], [-6.411, 3.133, 13.226], [-6.816, 0.551, 13.705], [-12.737, 0.775, 13.818], [-2.766, 5.293, 13.991], [-10.285, 3.782, 14.513], [-11.051, 0.262, 15.489], [-4.94, 0.634, 15.347], [-8.514, 4.525, 15.465], [-1.003, 4.288, 15.561], [-3.878, 3.312, 15.437], [-7.515, 1.983, 15.481], [-1.724, 1.726, 15.742], [-11.421, 2.841, 15.973], [-12.373, 0.312, 17.776], [-9.083, 1.701, 17.641], [-2.837, 4.384, 17.579], [-5.995, 3.123, 17.319], [-0.599, 2.936, 17.739], [-9.981, 4.298, 17.687], [-3.719, 1.778, 17.515], [-6.758, 0.475, 17.44], [-1.157, 4.474, 19.674], [-10.504, 0.583, 19.668], [-4.298, 3.202, 19.566], [-7.326, 1.886, 19.553], [-1.987, 1.846, 19.65], [-11.444, 3.075, 19.677], [-5.087, 0.566, 19.529], [-8.19, 4.402, 19.586], [-12.404, 0.457, 21.587], [-9.093, 1.684, 21.695], [-2.858, 4.371, 21.702], [-5.99, 3.04, 21.608], [-0.602, 2.986, 21.651], [-9.903, 4.249, 21.624], [-3.721, 1.707, 21.656], [-6.804, 0.4, 21.622], [-0.975, 4.574, 23.659], [-10.653, 0.544, 23.547], [-4.41, 3.102, 23.718], [-7.187, 1.895, 23.725], [-1.991, 1.902, 23.733], [-11.486, 3.149, 23.483], [-5.095, 0.464, 23.693], [-8.195, 4.318, 23.723]]}, "structure_relaxed_in_r2scan": {"lattice_angstrom": [[0.0, 5.194, 0.0], [-12.754, 0.0, 0.0], [3.6, -0.035, 38.715]], "species": ["Ni", "Zr", "Zr", "Zr", "Ni", "Zr", "Ni", "Ni", "Ni", "Ga", "Ni", "Ni", "Ga", "Zr", "Zr", "Zr", "Zr", "Ga", "Ga", "N", "N", "N", "N", "Zr", "Ga", "N", "Ga", "N", "N", "Ga", "Ga", "N", "Ga", "N", "N", "N", "N", "Ga", "Ga", "Ga", "Ga", "N", "Ga", "N", "Ga", "N", "Ga", "N", "Ga", "N", "Ga", "N", "Ga", "N", "Ga", "N", "Ga", "N", "Ga", "N", "Ga", "N", "Ga", "N", "Ga", "N", "Ga", "N", "Ga", "N", "Ga", "N", "Ga", "N", "Ga", "N", "Ga", "N", "Ga", "N", "Ga", "N", "Ga", "N", "Ga", "N", "Ga", "N", "Ga", "N", "Ga", "N", "Ga", "N", "Ga", "N", "Ga", "N", "Ga", "N", "Ga", "N", "Ga", "N", "Ga", "Ga", "Ga", "Ga", "N", "N", "N", "N", "N", "Ga", "Ga", "N", "Ga", "Ga", "N", "N", "Ga", "N", "N", "Ga", "N", "N", "Ga", "Ga", "Ga", "Ga", "N", "Ga", "N", "Ga", "N", "N", "N", "N", "N", "N", "Ga", "Ga", "Ga", "Ga", "Zr", "Zr", "Zr", "Zr", "Ni", "Ni", "Ni", "N", "Ni", "Zr", "Zr", "Ni", "Ni", "Ni", "Zr", "Zr", "Zr", "Zr", "Zr", "Zr", "Ni", "Ni", "Ni", "Ni", "Ni", "Ni", "Ni", "Ni", "Zr", "Zr", "Zr", "Zr", "Zr", "Zr", "Zr", "Zr", "Ni", "Ni", "Ni", "Ni", "Ni", "Ni", "Ni", "Ni", "Zr", "Zr", "Zr", "Zr"], "cartesian_positions_angstrom": [[-1.242, 4.218, -13.304], [-0.008, 1.511, -13.245], [-3.279, 0.815, -13.249], [-6.381, 4.36, -13.114], [-7.54, 1.589, -13.053], [-9.541, 3.087, -12.768], [-10.245, 0.511, -12.918], [-3.747, 3.471, -13.045], [-5.495, 1.816, -12.058], [-12.0, 4.044, -11.916], [-1.386, 2.584, -11.472], [-7.577, 3.239, -11.061], [-3.653, 2.596, -10.859], [-1.627, 5.003, -10.653], [-8.048, 0.514, -10.54], [-11.421, 1.195, -10.356], [-4.816, 5.125, -10.236], [-6.273, 2.62, -9.255], [-9.304, 2.904, -9.409], [-9.694, 0.794, -9.245], [-3.089, 0.533, -9.18], [-0.261, 0.668, -9.15], [-6.411, 0.637, -9.138], [-1.679, 2.229, -8.841], [-9.592, 5.25, -7.429], [-9.558, 3.293, -7.47], [-0.026, 5.119, -7.371], [-0.126, 3.186, -7.378], [-6.326, 3.216, -7.367], [-3.188, 5.091, -7.321], [-6.395, 5.169, -7.326], [-3.073, 3.16, -7.29], [-11.2, 2.603, -6.568], [-1.602, 0.644, -6.414], [-11.188, 0.637, -6.484], [-7.999, 0.652, -6.458], [-4.778, 0.6, -6.439], [-4.722, 2.555, -6.472], [-7.976, 2.61, -6.49], [-1.57, 2.606, -6.206], [-4.785, -0.017, -4.597], [-4.775, 3.221, -4.61], [-1.594, 0.02, -4.568], [-1.59, 3.279, -4.474], [-11.157, -0.002, -4.631], [-11.163, 3.226, -4.659], [-7.98, 0.005, -4.612], [-7.972, 3.238, -4.627], [-6.377, 2.599, -3.682], [-6.377, 0.642, -3.682], [-3.188, 2.599, -3.682], [-3.188, 0.642, -3.682], [0.0, 2.599, -3.682], [0.0, 0.642, -3.682], [-9.565, 2.599, -3.682], [-9.565, 0.642, -3.682], [-3.188, 0.002, -1.841], [-3.188, 3.239, -1.841], [0.0, 0.002, -1.841], [0.0, 3.239, -1.841], [-9.565, 0.002, -1.841], [-9.565, 3.239, -1.841], [-6.377, 0.002, -1.841], [-6.377, 3.239, -1.841], [-4.783, 2.599, -0.92], [-4.783, 0.642, -0.92], [-1.594, 2.599, -0.92], [-1.594, 0.642, -0.92], [-11.16, 2.599, -0.92], [-11.16, 0.642, -0.92], [-7.971, 2.599, -0.92], [-7.971, 0.642, -0.92], [-1.594, 0.002, 0.92], [-1.594, 3.239, 0.92], [-11.16, 0.002, 0.92], [-11.16, 3.239, 0.92], [-7.971, 0.002, 0.92], [-7.971, 3.239, 0.92], [-4.783, 0.002, 0.92], [-4.783, 3.239, 0.92], [-3.188, 2.599, 1.841], [-3.188, 0.642, 1.841], [0.0, 2.599, 1.841], [0.0, 0.642, 1.841], [-9.565, 2.599, 1.841], [-9.565, 0.642, 1.841], [-6.377, 2.599, 1.841], [-6.377, 0.642, 1.841], [0.0, 0.002, 3.682], [0.0, 3.239, 3.682], [-9.565, 0.002, 3.682], [-9.565, 3.239, 3.682], [-6.377, 0.002, 3.682], [-6.377, 3.239, 3.682], [-3.188, 0.002, 3.682], [-3.188, 3.239, 3.682], [-1.597, 2.601, 4.598], [-1.599, 0.646, 4.599], [-11.159, 2.6, 4.59], [-11.161, 0.647, 4.584], [-7.967, 2.598, 4.599], [-7.966, 0.642, 4.6], [-4.784, 2.6, 4.606], [-4.783, 0.642, 4.609], [-11.162, 5.204, 6.423], [-7.951, 5.198, 6.448], [-1.611, 5.208, 6.447], [-4.784, 5.203, 6.462], [-11.155, 3.251, 6.415], [-7.954, 3.242, 6.43], [-1.606, 3.252, 6.43], [-4.787, 3.246, 6.442], [-9.562, 0.652, 7.317], [-9.557, 2.604, 7.327], [0.003, 2.615, 7.322], [-0.007, 0.663, 7.328], [-3.194, 2.614, 7.361], [-6.374, 2.6, 7.374], [-3.197, 0.656, 7.396], [-6.366, 0.641, 7.404], [-9.571, 5.203, 9.151], [-9.546, 3.252, 9.146], [-12.739, 3.283, 9.141], [-12.75, 5.231, 9.174], [-3.199, 3.27, 9.195], [-6.378, 3.236, 9.216], [-3.21, 5.225, 9.263], [-6.364, 5.192, 9.277], [-1.565, 2.66, 10.047], [-11.145, 2.63, 10.057], [-11.165, 0.683, 10.04], [-7.989, 2.574, 10.102], [-7.994, 0.624, 10.102], [-4.787, 2.606, 10.121], [-1.585, 0.711, 10.11], [-4.778, 0.657, 10.251], [-1.48, 3.37, 11.844], [-11.02, 3.298, 11.851], [-4.768, 3.283, 11.937], [-8.057, 3.188, 11.94], [-8.29, 5.183, 11.961], [-10.978, 0.162, 11.948], [-1.465, 0.219, 11.98], [-4.777, 0.169, 12.244], [-3.098, 2.77, 13.015], [-12.604, 3.342, 13.148], [-9.556, 2.316, 13.196], [-6.411, 3.157, 13.221], [-6.829, 0.58, 13.686], [-12.744, 0.834, 13.783], [-2.724, 5.284, 13.999], [-10.336, 3.762, 14.519], [-11.168, 0.199, 15.454], [-4.915, 0.601, 15.336], [-8.554, 4.483, 15.464], [-0.989, 4.28, 15.587], [-3.888, 3.286, 15.434], [-7.567, 1.953, 15.48], [-1.669, 1.678, 15.742], [-11.406, 2.741, 15.982], [-12.386, 0.254, 17.776], [-9.072, 1.676, 17.664], [-2.843, 4.354, 17.542], [-6.012, 3.104, 17.248], [-0.582, 2.906, 17.742], [-9.994, 4.27, 17.689], [-3.721, 1.74, 17.481], [-6.74, 0.458, 17.415], [-1.191, 4.424, 19.661], [-10.538, 0.543, 19.653], [-4.302, 3.162, 19.541], [-7.278, 1.865, 19.515], [-1.992, 1.801, 19.598], [-11.455, 3.034, 19.676], [-5.061, 0.516, 19.515], [-8.163, 4.381, 19.526], [-12.439, 0.434, 21.587], [-9.08, 1.679, 21.622], [-2.894, 4.336, 21.667], [-6.0, 3.005, 21.575], [-0.633, 2.948, 21.622], [-9.876, 4.243, 21.569], [-3.721, 1.696, 21.618], [-6.82, 0.351, 21.572], [-1.024, 4.541, 23.594], [-10.62, 0.526, 23.475], [-4.406, 3.077, 23.68], [-7.24, 1.846, 23.643], [-1.998, 1.875, 23.7], [-11.456, 3.111, 23.392], [-5.103, 0.445, 23.635], [-8.191, 4.289, 23.685]]}}], "notes_on_the_results": {"notes": ["in cells 3 and 4 one or more of the contact's atoms have at least four N neighbours, as in their nitride, which the mixed layer's thickness can miss; the barrier is that of this reacted interface", "in 3 of its 4 cells the two crystals have mixed, so the interface isn't abrupt: the barrier there is that of the mixed layer found, and not of the contact's own crystal and face, and the interface energy includes the heat of that reaction, as far as this thin cell and short search let it go", "the search could add or remove atoms at the chemical potentials given, as if from a reservoir, and the interface energy includes what that gained; had the two crystals been their only source, with pure elements left over, the same cells would give 0.37 J/m², or less if those elements reacted in turn"]}, "run_times": ["structure search with the learned potential PET-MAD, 5 runs (167 to 202 atoms): 624 to 1,568 s each on 16 vCPUs (AMD EPYC, Intel Xeon).", "r²SCAN relaxation in our DFT code, 4 runs (167 to 202 atoms): 225 to 857 s each on 16 vCPUs (AMD EPYC, Intel Xeon).", "r²SCAN single point in our DFT code (177 atoms): 2,374 s on 16 vCPUs (AMD EPYC).", "r²SCAN single point in our DFT code, 3 runs (167 to 202 atoms): 279 to 375 s each on 16 vCPUs (AMD EPYC, Intel Xeon)."]}